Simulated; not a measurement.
{"formula": "Li2TlScCl6", "space_group": "R-3", "property": "refractive index and optical absorption", "method": {"name": "r²SCAN+rVV10 by independent particles, moved to HSE06's gap, without excitons, local fields, phonons or spin–orbit coupling", "program": "dft", "known_error": "In our tests on 54 crystals with direct gaps over 1.2 eV, it missed the refractive index measured below the gap by 3% on average, while Abbe numbers were about a quarter too high, and absorption near the edge was often only half the measured."}, "notes": ["If p, d or f levels of Tl form a band edge, spin–orbit coupling mixes them, which can brighten a weak or forbidden transition, though not one that parity forbids.", "The onsets rest on HSE06's gap, which is too narrow in such halides, and leave out excitons, which lower a real edge and so take back part of that error. In our tests on five, that gap lay from 1.5 eV under the measured edge of absorption to 0.3 above it.", "In our tests on five halides of Tl or Pb, HSE06's gap with the coupling was 0.4 to 1.0 eV narrower than the measured one.", "Coordinates of k are in the reciprocal axes of the conventional cell.", "The remaining notes are on the crystal's structure and ground state.", "The gap of a halide in r²SCAN+rVV10 is typically 25 to 35% too narrow, by our tests."], "caution": "Some of these results are doubtful; see the notes after them.", "structure": {"cell": {"a": 6.334, "c": 22.45}, "sites": [["Li", "6c", 0, 0, 0.1703], ["Tl", "3a", 0, 0, 0], ["Sc", "3b", 0, 0, 0.5], ["Cl", "18f", -0.0025, 0.3236, 0.5623]], "relaxed_in": "r²SCAN+rVV10", "starting_structure": "a calculated one from the Alexandria database"}, "values": {"refractive_index_at_long_wavelengths": 1.76, "electronic_permittivity": 3.11, "refractive_index_at_589_nm": 1.8, "refractive_index_at_589_nm_by_polarisation": {"across c": 1.78, "along c": 1.83}, "birefringence_at_long_wavelengths": 0.036, "birefringence_at_589_nm": 0.041, "abbe_number": 30, "onset_of_direct_absorption_at_1_per_μm_eV": 5.13, "onset_above_band_gap_eV": 0.32, "onset_of_direct_absorption_at_10_per_μm_eV": 5.19, "direct_absorption_at_589_nm_per_μm": 0, "efficiency_of_an_ideal_solar_cell_0.5_μm_thick_by_direct_absorption_percent": 0.0}, "ground_state": {"method": "r²SCAN+rVV10", "program": "dft", "energy_above_hull_meV_per_atom": 26, "magnetic_order": "none"}, "notes_on_the_results": {"notes": ["Every transition is moved up by 0.99 eV, which makes the least direct gap 5.10 eV, as in HSE06. The band gap in HSE06 is 4.81 eV, and without phonons nothing is absorbed between the two.", "The transition across r²SCAN+rVV10's least direct gap, at the zone-boundary point k = (0, 0, 1.5), is weak: its Kane energy 2|p|²/m is 0.37 eV, as a mean over polarisations (0.00 across c and 1.1 along c). The first transition at that point whose mean Kane energy is 1 eV or more lies 0.58 eV higher. But absorption is strong just above that gap, so the transition across the least direct gap doesn't describe the edge.", "The polarisations' onsets lie close together: their spread, from where one reaches 1 per μm to where all do, is 0.04 eV.", "Up to 12 eV, the mean ε₂, smoothed by 0.1 eV, has peaks of 1.7 at 5.3 eV, 3.3 at 6.3 eV, 3.9 at 7.4 eV and 3.9 at 8.1 eV.", "Spin–orbit coupling, which is left out, narrows the least direct gap by 0.12 eV, and may move the onsets by as much."]}, "run_times": {"this_property": ["HSE06 single point with band energies (10 atoms, 25 k-points, bands at 4 k-points): 23 s on 16 vCPUs (Intel Xeon).", "r²SCAN+rVV10 single point with independent-particle optics (10 atoms, 81 k-points, 89 bands, k·p interpolation between the k-points): 54 s on 4 vCPUs (Intel Xeon).", "r²SCAN+rVV10 single point with independent-particle optics (10 atoms, 81 k-points, 1 k-point for the optics, 29 empty bands): 38 s on 4 vCPUs (Intel Xeon).", "Together these used 12 vCPU-minutes."]}}